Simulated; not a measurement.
{"material": "monolayer PdS₂ on Al(110)", "family": "contacts to monolayer semiconductors", "design": {"channel": "PdS2", "contact": "Al", "face": "(110)"}, "system": "monolayer PdS₂ on Al(110)", "channel": "PdS₂", "contact": "Al", "contact_structure": "fcc", "contact_face": "(110)", "method": "One unstrained sheet on a slab of the contact, relaxed in r²SCAN+rVV10 by our DFT code, with 0.1 eV of Gaussian smearing, from a structure that the learned potential PET-MAD had chosen and relaxed. The free sheet's HSE06 band edges, with spin–orbit shifts from r²SCAN in VASP, are placed by the electrostatic potential at the sheet's innermost atoms. The values are the cells' weighted mean.", "check_against_measurements": {"summary": "Against published spectra of 18 monolayers on clean conductors (such as those of Bruix et al.), hole barriers were 0.20 eV off (root mean square, and 0.64 at worst), and the change from one channel to another 0.13 eV off, while three monolayer transistors' electron barriers (Xing et al. and Liu et al.) were 0.16 to 0.63 eV under the calculated ones. The change from one contact to another is much less sure: in those spectra it was 0.23 eV off, no better than predicting no change (0.20), and in devices, mostly of thicker flakes that were calculated as one sheet, it was 0.34 eV off against 0.42, a gain that rests on one laboratory's series, with only 5 of 14 large calculated changes measured at half their size or more. One more measured contact gave no result, as its relaxation didn't settle. A later comparison, with one spectrum each of MoSSe, WSSe, PtTe₂, phosphorene, arsenene and PbI₂ (such as that of Sakano et al.), was worse: their hole barriers were 0.38 eV off (0.73 for phosphorene), and a change of channel 0.41 eV, against 0.73 for predicting none. Beyond those, only the dichalcogenides of Mo and W, PtSe₂, InSe and GaSe were compared. The other properties, the metallic compounds and most of the other contacts weren't.", "properties": {"electron barrier": {"bar": "missed, with an error of 0.23 eV in a change of contact in spectra, against 0.20 for predicting no change, though it met the bar in devices and, over all the spectra, for a change of channel", "least_change_taken_as_resolved": "0.45 eV"}, "hole barrier": {"bar": "missed, with an error of 0.23 eV in a change of contact in spectra, against 0.20 for predicting no change, though it met the bar in devices and, over all the spectra, for a change of channel", "least_change_taken_as_resolved": "0.45 eV"}}, "failed": {"a barrier's change between two contacts, against spectra": "an error in a change of 0.23 eV, against a bar of 0.40 and 0.20 for predicting no change, though it beat that against devices"}}, "limits": "This is an ideal, clean and static contact to an undoped sheet, unlike a metal that is evaporated straight onto one. The free sheet's edges are moved rigidly, which leaves out the contact's screening of the gap and the mixing of their states. Barriers read from transistors can be far lower. Only pure Fe, Co and Ni have spin, and no charge density wave is looked for, though a contact's free top layer can relax into one. The sheet can shift one thin slab's work function by up to about 0.3 eV.", "caution": "Some of these results are doubtful; see the notes after them.", "definitions": "The electron barrier is the sheet's conduction edge less the Fermi level, and the hole barrier the Fermi level less its valence edge. The spacing is between the two facing planes of atoms. The work of separation parts the two without letting either relax.", "free_sheet": {"structure": "pentagonal", "lattice_A": [5.407, 5.526], "ionisation_energy_eV": 6.224, "electron_affinity_eV": 3.987}, "values": {"electron_barrier_eV": 0.57, "hole_barrier_eV": 1.667, "work_function_of_slab_underside_eV": 4.077, "vacuum_level_change_on_adding_sheet_eV": 0.381, "rigid_work_of_separation_J_per_m2": 0.972, "spacing_between_outer_planes_A": 2.176}, "cells": [{"contact_thickness": "6 planes", "contact_strains": [0.0167, -0.0203], "area_A2": 89.64, "weight": 0.5, "values": {"electron_barrier_eV": 0.563, "hole_barrier_eV": 1.674, "work_function_of_slab_underside_eV": 4.021, "vacuum_level_change_on_adding_sheet_eV": 0.428, "rigid_work_of_separation_J_per_m2": 1.021, "spacing_between_outer_planes_A": 2.16}, "largest_force_eV_per_A": 0.03, "structure_from_learned_potential": {"cell_A": [[0.0, 5.526, 0.0], [-16.221, 0.0, 0.0], [0.0, 0.0, 24.561]], "symbols": ["S", "S", "Pd", "Pd", "S", "S", "S", "S", "Pd", "Pd", "S", "S", "S", "S", "Pd", "Pd", "S", "S", "Al", "Al", "Al", "Al", "Al", "Al", "Al", "Al", "Al", "Al", "Al", "Al", "Al", "Al", "Al", "Al", "Al", "Al", "Al", "Al", "Al", "Al", "Al", "Al", "Al", "Al", "Al", "Al", "Al", "Al", "Al", "Al", "Al", "Al", "Al", "Al", "Al", "Al", "Al", "Al", "Al", "Al", "Al", "Al", "Al", "Al", "Al", "Al"], "positions_A": [[-17.055, 4.606, 17.56], [-15.409, 7.369, 17.561], [-14.931, 5.213, 16.828], [-12.208, 8.002, 16.696], [-14.423, 8.575, 16.147], [-12.782, 5.815, 16.222], [-11.661, 4.584, 17.5], [-10.115, 7.369, 17.527], [-9.512, 5.233, 16.922], [-6.734, 7.996, 16.924], [-8.879, 8.62, 16.338], [-7.368, 5.855, 16.339], [-6.13, 4.604, 17.525], [-4.584, 7.347, 17.503], [-4.036, 5.24, 16.693], [-1.313, 7.977, 16.83], [-3.46, 8.579, 16.225], [-1.818, 5.814, 16.146], [-12.146, 2.766, 13.951], [-8.176, 2.766, 13.96], [-4.027, 2.744, 13.898], [0.018, 2.77, 14.071], [-12.201, -0.018, 13.897], [-8.054, 0.003, 13.959], [-4.081, 0.002, 13.95], [-0.026, 0.008, 14.072], [-14.225, 4.133, 12.666], [-10.138, 4.16, 12.684], [-6.077, 4.13, 12.698], [-2.01, 4.136, 12.686], [-14.217, 1.375, 12.686], [-10.15, 1.368, 12.698], [-6.089, 1.396, 12.685], [-2.003, 1.368, 12.663], [0.0, 0.0, 11.133], [-12.166, 0.0, 11.133], [-8.11, 0.0, 11.133], [-4.055, 0.0, 11.133], [0.0, 2.763, 11.133], [-12.166, 2.763, 11.133], [-8.11, 2.763, 11.133], [-4.055, 2.763, 11.133], [-2.028, 1.382, 9.805], [-14.193, 1.382, 9.805], [-10.138, 1.382, 9.805], [-6.083, 1.382, 9.805], [-2.028, 4.145, 9.805], [-14.193, 4.145, 9.805], [-10.138, 4.145, 9.805], [-6.083, 4.145, 9.805], [-4.055, 2.763, 8.301], [0.0, 2.763, 8.301], [-12.166, 2.763, 8.301], [-8.11, 2.763, 8.301], [-4.055, 0.0, 8.301], [0.0, 0.0, 8.301], [-12.166, 0.0, 8.301], [-8.11, 0.0, 8.301], [-6.083, 4.145, 7.0], [-2.028, 4.145, 7.0], [-14.193, 4.145, 7.0], [-10.138, 4.145, 7.0], [-6.083, 1.382, 7.0], [-2.028, 1.382, 7.0], [-14.193, 1.382, 7.0], [-10.138, 1.382, 7.0]]}, "structure_after_dft": {"cell_A": [[0.0, 5.526, 0.0], [-16.221, 0.0, 0.0], [0.0, 0.0, 24.561]], "symbols": ["S", "S", "Pd", "Pd", "S", "S", "S", "S", "Pd", "Pd", "S", "S", "S", "S", "Pd", "Pd", "S", "S", "Al", "Al", "Al", "Al", "Al", "Al", "Al", "Al", "Al", "Al", "Al", "Al", "Al", "Al", "Al", "Al", "Al", "Al", "Al", "Al", "Al", "Al", "Al", "Al", "Al", "Al", "Al", "Al", "Al", "Al", "Al", "Al", "Al", "Al", "Al", "Al", "Al", "Al", "Al", "Al", "Al", "Al", "Al", "Al", "Al", "Al", "Al", "Al"], "positions_A": [[-17.081, 4.672, 17.521], [-15.349, 7.434, 17.524], [-14.951, 5.264, 16.707], [-12.216, 8.089, 16.532], [-14.523, 8.616, 15.971], [-12.79, 5.874, 16.155], [-11.698, 4.671, 17.431], [-10.09, 7.43, 17.394], [-9.517, 5.302, 16.77], [-6.692, 8.065, 16.776], [-8.872, 8.659, 16.248], [-7.334, 5.896, 16.25], [-6.121, 4.667, 17.402], [-4.51, 7.435, 17.437], [-3.995, 5.325, 16.538], [-1.259, 8.027, 16.707], [-3.421, 8.638, 16.158], [-1.691, 5.854, 15.974], [-12.154, 2.769, 13.939], [-8.165, 2.747, 13.937], [-4.041, 2.744, 13.899], [0.049, 2.778, 14.095], [-12.178, -0.019, 13.896], [-8.057, -0.016, 13.939], [-4.065, 0.005, 13.94], [-0.041, 0.014, 14.086], [-14.226, 4.153, 12.655], [-10.138, 4.154, 12.663], [-6.072, 4.123, 12.685], [-2.002, 4.14, 12.678], [-14.217, 1.377, 12.677], [-10.148, 1.36, 12.683], [-6.082, 1.391, 12.664], [-1.992, 1.39, 12.657], [0.0, 0.0, 11.153], [-12.166, 0.0, 11.153], [-8.11, 0.0, 11.153], [-4.055, 0.0, 11.153], [0.0, 2.763, 11.153], [-12.166, 2.763, 11.153], [-8.11, 2.763, 11.153], [-4.055, 2.763, 11.153], [-2.028, 1.382, 9.845], [-14.193, 1.382, 9.845], [-10.138, 1.382, 9.845], [-6.083, 1.382, 9.845], [-2.028, 4.145, 9.845], [-14.193, 4.145, 9.845], [-10.138, 4.145, 9.845], [-6.083, 4.145, 9.845], [-4.055, 2.763, 8.368], [0.0, 2.763, 8.368], [-12.166, 2.763, 8.368], [-8.11, 2.763, 8.368], [-4.055, 0.0, 8.368], [0.0, 0.0, 8.368], [-12.166, 0.0, 8.368], [-8.11, 0.0, 8.368], [-6.083, 4.145, 7.092], [-2.028, 4.145, 7.092], [-14.193, 4.145, 7.092], [-10.138, 4.145, 7.092], [-6.083, 1.382, 7.092], [-2.028, 1.382, 7.092], [-14.193, 1.382, 7.092], [-10.138, 1.382, 7.092]]}}, {"contact_thickness": "7 planes", "contact_strains": [0.0167, -0.0203], "area_A2": 89.64, "weight": 0.5, "values": {"electron_barrier_eV": 0.576, "hole_barrier_eV": 1.661, "work_function_of_slab_underside_eV": 4.132, "vacuum_level_change_on_adding_sheet_eV": 0.335, "rigid_work_of_separation_J_per_m2": 0.922, "spacing_between_outer_planes_A": 2.192}, "largest_force_eV_per_A": 0.036, "structure_from_learned_potential": {"cell_A": [[0.0, 5.526, 0.0], [-16.221, 0.0, 0.0], [0.0, 0.0, 26.001]], "symbols": ["S", "S", "Pd", "Pd", "S", "S", "S", "S", "Pd", "Pd", "S", "S", "S", "S", "Pd", "Pd", "S", "S", "Al", "Al", "Al", "Al", "Al", "Al", "Al", "Al", "Al", "Al", "Al", "Al", "Al", "Al", "Al", "Al", "Al", "Al", "Al", "Al", "Al", "Al", "Al", "Al", "Al", "Al", "Al", "Al", "Al", "Al", "Al", "Al", "Al", "Al", "Al", "Al", "Al", "Al", "Al", "Al", "Al", "Al", "Al", "Al", "Al", "Al", "Al", "Al", "Al", "Al", "Al", "Al", "Al", "Al", "Al", "Al"], "positions_A": [[-17.054, 4.61, 18.999], [-15.406, 7.373, 19.001], [-14.929, 5.216, 18.267], [-12.206, 8.004, 18.131], [-14.422, 8.578, 17.586], [-12.781, 5.817, 17.66], [-11.659, 4.586, 18.938], [-10.113, 7.371, 18.966], [-9.51, 5.236, 18.36], [-6.731, 7.998, 18.362], [-8.877, 8.621, 17.776], [-7.365, 5.857, 17.777], [-6.126, 4.606, 18.963], [-4.581, 7.35, 18.94], [-4.033, 5.242, 18.128], [-1.31, 7.98, 18.27], [-3.456, 8.581, 17.663], [-1.815, 5.817, 17.586], [-12.139, 2.77, 15.393], [-8.175, 2.77, 15.399], [-4.026, 2.744, 15.337], [0.023, 2.776, 15.509], [-12.196, -0.019, 15.336], [-8.05, 0.007, 15.398], [-4.083, 0.006, 15.392], [-0.027, 0.013, 15.51], [-14.22, 4.136, 14.081], [-10.135, 4.161, 14.096], [-6.075, 4.134, 14.119], [-2.01, 4.14, 14.105], [-14.212, 1.38, 14.105], [-10.147, 1.371, 14.118], [-6.087, 1.397, 14.097], [-2.004, 1.372, 14.077], [0.0, 0.0, 12.594], [-12.166, 0.0, 12.594], [-8.11, 0.0, 12.594], [-4.055, 0.0, 12.594], [0.0, 2.763, 12.594], [-12.166, 2.763, 12.594], [-8.11, 2.763, 12.594], [-4.055, 2.763, 12.594], [-2.028, 1.382, 11.19], [-14.193, 1.382, 11.19], [-10.138, 1.382, 11.19], [-6.083, 1.382, 11.19], [-2.028, 4.145, 11.19], [-14.193, 4.145, 11.19], [-10.138, 4.145, 11.19], [-6.083, 4.145, 11.19], [-4.055, 2.763, 9.79], [0.0, 2.763, 9.79], [-12.166, 2.763, 9.79], [-8.11, 2.763, 9.79], [-4.055, 0.0, 9.79], [0.0, 0.0, 9.79], [-12.166, 0.0, 9.79], [-8.11, 0.0, 9.79], [-6.083, 4.145, 8.32], [-2.028, 4.145, 8.32], [-14.193, 4.145, 8.32], [-10.138, 4.145, 8.32], [-6.083, 1.382, 8.32], [-2.028, 1.382, 8.32], [-14.193, 1.382, 8.32], [-10.138, 1.382, 8.32], [-8.11, 0.0, 7.0], [-4.055, 0.0, 7.0], [0.0, 0.0, 7.0], [-12.166, 0.0, 7.0], [-8.11, 2.763, 7.0], [-4.055, 2.763, 7.0], [0.0, 2.763, 7.0], [-12.166, 2.763, 7.0]]}, "structure_after_dft": {"cell_A": [[0.0, 5.526, 0.0], [-16.221, 0.0, 0.0], [0.0, 0.0, 26.001]], "symbols": ["S", "S", "Pd", "Pd", "S", "S", "S", "S", "Pd", "Pd", "S", "S", "S", "S", "Pd", "Pd", "S", "S", "Al", "Al", "Al", "Al", "Al", "Al", "Al", "Al", "Al", "Al", "Al", "Al", "Al", "Al", "Al", "Al", "Al", "Al", "Al", "Al", "Al", "Al", "Al", "Al", "Al", "Al", "Al", "Al", "Al", "Al", "Al", "Al", "Al", "Al", "Al", "Al", "Al", "Al", "Al", "Al", "Al", "Al", "Al", "Al", "Al", "Al", "Al", "Al", "Al", "Al", "Al", "Al", "Al", "Al", "Al", "Al"], "positions_A": [[-17.072, 4.681, 18.981], [-15.351, 7.444, 18.984], [-14.931, 5.274, 18.181], [-12.21, 8.099, 18.003], [-14.476, 8.622, 17.489], [-12.754, 5.863, 17.637], [-11.679, 4.676, 18.947], [-10.091, 7.442, 18.87], [-9.492, 5.318, 18.274], [-6.708, 8.081, 18.278], [-8.871, 8.668, 17.721], [-7.328, 5.905, 17.721], [-6.112, 4.678, 18.874], [-4.52, 7.44, 18.95], [-3.993, 5.335, 18.003], [-1.271, 8.036, 18.176], [-3.451, 8.626, 17.636], [-1.727, 5.858, 17.489], [-12.132, 2.761, 15.394], [-8.164, 2.747, 15.4], [-4.054, 2.726, 15.367], [0.048, 2.783, 15.534], [-12.166, -0.037, 15.366], [-8.059, -0.015, 15.402], [-4.087, -0.002, 15.395], [-0.045, 0.02, 15.528], [-14.208, 4.147, 14.076], [-10.131, 4.147, 14.09], [-6.077, 4.123, 14.12], [-2.018, 4.135, 14.105], [-14.202, 1.372, 14.106], [-10.144, 1.36, 14.118], [-6.089, 1.383, 14.09], [-2.012, 1.385, 14.076], [0.0, 0.0, 12.605], [-12.166, 0.0, 12.605], [-8.11, 0.0, 12.605], [-4.055, 0.0, 12.605], [0.0, 2.763, 12.605], [-12.166, 2.763, 12.605], [-8.11, 2.763, 12.605], [-4.055, 2.763, 12.605], [-2.028, 1.382, 11.204], [-14.193, 1.382, 11.204], [-10.138, 1.382, 11.204], [-6.083, 1.382, 11.204], [-2.028, 4.145, 11.204], [-14.193, 4.145, 11.204], [-10.138, 4.145, 11.204], [-6.083, 4.145, 11.204], [-4.055, 2.763, 9.811], [0.0, 2.763, 9.811], [-12.166, 2.763, 9.811], [-8.11, 2.763, 9.811], [-4.055, 0.0, 9.811], [0.0, 0.0, 9.811], [-12.166, 0.0, 9.811], [-8.11, 0.0, 9.811], [-6.083, 4.145, 8.354], [-2.028, 4.145, 8.354], [-14.193, 4.145, 8.354], [-10.138, 4.145, 8.354], [-6.083, 1.382, 8.354], [-2.028, 1.382, 8.354], [-14.193, 1.382, 8.354], [-10.138, 1.382, 8.354], [-8.11, 0.0, 7.037], [-4.055, 0.0, 7.037], [0.0, 0.0, 7.037], [-12.166, 0.0, 7.037], [-8.11, 2.763, 7.037], [-4.055, 2.763, 7.037], [0.0, 2.763, 7.037], [-12.166, 2.763, 7.037]]}}], "notes_on_the_results": {"notes": ["some of the sheet's atoms lie about a bond's length from the contact's, so mixed states may lie in its gap"]}, "run_times": ["starting structure from the learned potential PET-MAD, 2 runs (66 to 74 atoms): 37 to 50 s each on 16 vCPUs (AMD EPYC).", "r²SCAN+rVV10 relaxation in our DFT code, 2 runs (66 to 74 atoms): 289 to 356 s each on 16 vCPUs (AMD EPYC, Intel Xeon).", "r²SCAN+rVV10 single point in our DFT code (66 atoms): 101 s on 16 vCPUs (Intel Xeon).", "r²SCAN+rVV10 single points on the whole and its two parts in our DFT code (66 atoms): 99 s on 16 vCPUs (AMD EPYC).", "r²SCAN+rVV10 single point in our DFT code (74 atoms): 58 s on 60 vCPUs (Intel Xeon).", "r²SCAN+rVV10 single points on the whole and its two parts in our DFT code (74 atoms): 98 s on 16 vCPUs (Intel Xeon)."]}